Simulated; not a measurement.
{"formula": "Cs3Sb2(NO3)3F6", "space_group": "C2/c", "property": "effective masses", "method": {"name": "r²SCAN without spin–orbit coupling or phonons, as the bare bands' conductivity masses, averaged over each edge's carriers at 300 K", "program": "The DFT code and BoltzTraP2 26.3.1"}, "notes": ["A carrier's mass is the harmonic mean over directions.", "The distance to the next band is the least at one k-point, among the states within 0.1 eV of the edge.", "Values are capped at 50 mₑ. A heavier mass is only rough, and the interpolation's noise can make it far too light.", "Coordinates of k are in the reciprocal axes of the conventional cell.", "The remaining notes are on the crystal's structure and ground state.", "The gap in r²SCAN is typically 20 to 30% too narrow, by our tests."], "caution": "Some of these results are doubtful; see the notes after them.", "values": {"electron_mass_mₑ": 4.6, "electron_masses_by_direction_mₑ": {"at 2° from c": 2.2, "along b": 6.6, "at 2° from the normal to the bc plane": 30}, "electron_density_of_states_mass_mₑ": 7.6, "effective_density_of_conduction_states_at_300_K_per_cm3": 5.2e+20, "conduction_bottom_at": "zone-boundary point k = (0.5, 0.5, 0)", "distance_to_the_next_conduction_band_eV": 0.0, "hole_mass_mₑ": 6.7, "hole_masses_by_direction_mₑ": {"at 4° from c": 2.5, "at 4° from the normal to the bc plane": 29, "along b": "over 50"}, "hole_density_of_states_mass_mₑ": 6.9, "effective_density_of_valence_states_at_300_K_per_cm3": 4.6e+20, "valence_top_at": "Γ", "distance_to_the_next_valence_band_eV": 0.03}, "structure": {"cell": {"a": 22.103, "b": 7.617, "c": 9.897, "beta": 90.56}, "sites": [["Cs", "4a", 0, 0, 0], ["Cs", "8f", 0.1868, 0.1312, 0.3442], ["Sb", "8f", 0.1145, 0.3529, 0.7201], ["N", "4e", 0, 0.3868, 0.25], ["N", "8f", 0.1872, 0.3676, 0.9941], ["O", "4e", 0, 0.5556, 0.25], ["O", "8f", 0.0439, 0.3082, 0.2016], ["O", "8f", 0.1525, 0.2444, 0.9575], ["O", "8f", 0.1928, 0.4031, 0.1173], ["O", "8f", 0.2149, 0.4545, 0.9079], ["F", "8f", 0.073, 0.1281, 0.7496], ["F", "8f", 0.0892, 0.3351, 0.5296], ["F", "8f", 0.1833, 0.2078, 0.6625]], "relaxed_in": "r²SCAN", "starting_structure": "a measured one from the Crystallography Open Database"}, "ground_state": {"method": "r²SCAN", "program": "dft", "energy_above_hull_meV_per_atom": 87, "magnetic_order": "none"}, "notes_on_the_results": {"notes": ["Holes, whose edge lies at Γ: 2.51 mₑ at 4° from c, 29.4 at 4° from the normal to the bc plane and 63 along b, with a harmonic mean of 6.70. Their density-of-states mass, with all bands and valleys, is 6.92 mₑ. At the edge's own wavevector, the next band lies 0.18 eV lower. Among the states within 0.1 eV of the edge, that vertical distance falls to about 0.03 eV."], "on_the_method": {"known_error": "We have no test on bands as narrow as its electrons' and holes', whose masses depend strongly on the functional, and whose real carriers often hop as small polarons."}}, "run_times": {"this_property": ["r²SCAN single point with band energies, 5 runs (46 atoms, 15 k-points): from 23 s (bands at 25 k-points) to 2.2 min (bands at 320 k-points) on 16 vCPUs (AMD EPYC), summing to 7.3 min.", "BoltzTraP2, band interpolation and Boltzmann transport (46 atoms, 13 bands, 270 irreducible k-points): 4 s on 4 vCPUs (AMD EPYC).", "Together these used 1.9 vCPU-hours."]}}